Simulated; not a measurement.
{"formula": "Ca3Fe2TiO8", "space_group": "P2_1", "property": "band gap", "method": {"name": "HSE06, without phonons or spin–orbit coupling", "program": "dft", "known_error": "In our tests on 44 magnetic insulators of 3d metals, HSE06 missed the measured gap, mostly an edge of absorption, by 0.7 eV on average, and was usually too wide."}, "notes": ["Whether the gap is direct is judged in the zone of the magnetic cell, which is twice as large as the crystal's primitive cell and folds its bands.", "Excitations within a partly filled d shell can absorb light far below this gap.", "The remaining notes are on the crystal's structure and ground state.", "r²SCAN+U can choose the wrong magnetic order, or give one to a crystal that really has none."], "caution": "The crystal's structure or ground state is in some doubt; see the notes after the results.", "values": {"band_gap_eV": 3.53, "gap_type": "indirect, but nearly direct", "least_direct_gap_eV": 3.55, "sizes_of_the_largest_moments_within_atomic_spheres_μB": {"Fe": 4.0, "O": 0.18}}, "structure": {"cell": {"a": 5.52, "b": 5.467, "c": 11.162, "beta": 90.06}, "sites": [["Ca", "2a", 0.2268, -0.0006, 0.1864], ["Ca", "2a", 0.2272, 0, 0.8137], ["Ca", "2a", 0.2287, 0.0655, 0.4993], ["Fe", "2a", 0.2564, 0.531, 0.3283], ["Fe", "2a", 0.3129, 0.4767, 0.9995], ["Ti", "2a", 0.2654, 0.5305, 0.6641], ["O", "2a", 0.0196, 0.8103, 0.3534], ["O", "2a", 0.0295, 0.8042, 0.6457], ["O", "2a", 0.1725, 0.5631, 0.8548], ["O", "2a", 0.1739, 0.5617, 0.1447], ["O", "2a", 0.3394, 0.5133, 0.5022], ["O", "2a", 0.3766, 0.1324, 0.0002], ["O", "2a", 0.4694, 0.2596, 0.7043], ["O", "2a", 0.4767, 0.2526, 0.2968]], "relaxed_in": "r²SCAN+U (U = 2.5 eV on Fe and 1.4 eV on Ti)", "starting_structure": "a calculated one from the Materials Project"}, "ground_state": {"method": "r²SCAN+U", "program": "dft", "energy_above_hull_meV_per_atom": 9, "band_gap_eV": 2.56, "magnetic_order": "antiferromagnetic"}, "notes_on_the_results": {"notes": ["The remaining notes are on the crystal's structure and ground state.", "In rougher runs, whose k-points may differ, another magnetic order lies only 2.7 meV per Fe above the one that is given, and has a gap in r²SCAN+U that is about 0.4 eV narrower."]}, "run_times": {"this_property": ["HSE06 single point with band energies (56 atoms, 12 k-points, bands at 5 k-points, spin-polarised): 2.7 min on 32 vCPUs (AMD EPYC)."]}}